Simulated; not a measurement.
{"formula": "WIr", "space_group": "P4/mmm", "property": "Bader charges", "method": {"name": "r²SCAN, with Bader's analysis of the density", "program": "our DFT code", "known_error": "In our tests on over 100 crystals, our DFT code's and VASP's mean charges of an element differed by 0.01 e in the median, and by about 0.3 e at most, in perchlorates, where our DFT code's match a calculation with all the electrons."}, "notes": ["A Bader charge is not an oxidation state: in a salt it's usually smaller, and in an alloy it also counts how the atoms share the space.", "Our own script averages the atoms' charges, and gives any maximum of the density on a bond between two like atoms of a non-metal or metalloid to those atoms.", "Electrons between the atoms, as in an electride, count as an atom's unless the density has a maximum there.", "The values leave out spin–orbit coupling."], "structure": {"cell": {"a": 2.759, "c": 3.909}, "sites": [["W", "1a", 0, 0, 0], ["Ir", "1d", 0.5, 0.5, 0.5]], "relaxed_in": "r²SCAN", "starting_structure": "a calculated one from the Alexandria database"}, "values": {"mean_charges_e": {"W": 0.91, "Ir": -0.91}, "mean_basin_volumes_Å3": {"W": 13.1, "Ir": 16.7}}, "ground_state": {"method": "r²SCAN", "program": "our DFT code", "energy_above_hull_meV_per_atom": 6, "magnetic_order": "none"}, "notes_on_the_results": {"notes": ["The remaining notes are on the crystal's structure and ground state.", "The crystal lies 6 meV per atom above another structure of this formula, a measured one (COD 1523681) in space group Pmma."]}, "run_times": {"this_property": ["Our DFT code, r²SCAN single point with Bader charges (2 atoms, 6,936 k-points): 10 s on 4 vCPUs (AMD EPYC)."]}}